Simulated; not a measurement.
{"step": "CH2CHCHO* + O* → CH2CHCO* + OH*", "face": "Ru(0001)", "about": "Part of a network of reactions for the thermal atomic layer deposition of Ru on itself. The slab was cut from the crystal at rev-vdW-DF2's lattice (a = 2.711, c = 4.276 Å), and is 6.4 Å thick, with its lowest 50% of atoms held. In rev-vdW-DF2's tests of this slab with Cl, CO and an adatom, a finer k-mesh than the energies' moved an energy of adsorption by up to 0.01 eV (0.5%), a wider cell (where the site was the same) by 0.01 eV (0.6%), and more held layers by 0.07 eV (3.3%), where the percentages are of those energies' mean size.", "method": "Plane-wave PAW DFT in our DFT code. rev-vdW-DF2 made the structures and vibrations, from starts that learned potentials proposed, and r²SCAN+rVV10, optB88-vdW and RPBE are single points on those structures. optB88-vdW is close kin to rev-vdW-DF2, so their agreement shows little, and RPBE has no dispersion, so it binds large fragments too weakly. A star marks what is adsorbed. Each fragment is alone in its cell on a clean face, where a film that grows is crowded and rough. Energies are electronic, with no zero-point energy unless they say so. The slab is Ru64, with its lowest 32 atoms held, in a cell of 1.02 nm² by 22.5 Å, with a dipole correction. Its k-mesh is 2×2 shifted for structures and 3×3 shifted for energies, which are extrapolated from a Gaussian smearing of 0.2 eV. Each energy had a search for lower electronic states. rev-vdW-DF2's also tested for a magnet, and the other methods have spin only where it found one. Wavenumbers are with the slab held still, so by the reduced mass the stretch of a bond to one of its atoms is too low, by up to about half where that atom is much the lighter. Reactants and products are each at their lowest found, and apart, from runs that aren't among those timed here. Atoms count as bonded within 1.22 times the sum of their covalent radii plus 0.1 Å, and hollows of different stacking aren't told apart.", "search": "The learned potential PET-MAD began 18 scans and 40 guesses with the bonds half made, and refined the lowest, which it also tried at 24 other places. Another learned potential climbed from 32 copies of the lowest tops. DFT tried 4 of the lowest paths, and a lower one may exist. Moves between sites and conformers are taken to be faster than the step. One calculator jumped between all these structures, which is the likely cause of any warning on its trajectory's energy.", "known_errors": ["Against 15 barriers of small molecules on Ru, Rh, Ir and NiAl, derived from measurements (three are those of functionals that match molecular beams, one of them RPBE), the mean absolute error was 0.41 eV (46% of the mean size) in rev-vdW-DF2, 0.50 (55%) in r²SCAN+rVV10, 0.35 (39%) in optB88-vdW and 0.16 (18%) in RPBE. On average rev-vdW-DF2 put the 7 from the gas 0.56 eV (77%) too low, the 5 splittings on the surface 0.29 eV (31%) too low and the 3 recombinations 0.28 eV (22%) too high. In rev-vdW-DF2, 29 differences between them of over 0.2 eV (0.87 on average) were 58% off, and 86% had the right sign. So rev-vdW-DF2 missed our pass mark (0.2 eV and 25%, with differences under 50% off and 85% right in sign). RPBE met it. Trends between faces are barely tested. No measured case had a halogen, a precursor or a large ligand, or was on Mo or a silicide.", "A random 162 steps were searched again on PET-MAD alone, about three times as hard and from another seed. In rev-vdW-DF2 its top was over 0.1 eV lower (about 14% of a typical barrier) in 24, and that much higher in 11. Only 10 of the lower ones were converged saddles that lead to the products, and those were at most 0.5 eV lower.", "As a test of the program alone, VASP made r²SCAN+rVV10 single points on the same structures for 1099 steps of smaller fragments without spin. Its barriers differed from our DFT code's by a mean 0.004 eV (0.6% of their mean size), and by at most 0.03."], "outcome": "The top is a saddle that was converged on DFT's forces, with a negative curvature along its mode. DFT relaxations from its two sides gave the structures before and after it. Those could stop at 0.05 eV/Å, so either may be a shelf and no true minimum.", "top_above_the_reactants_eV": {"rev-vdW-DF2": 1.44, "r²SCAN+rVV10": 1.5, "optB88-vdW": 1.56, "RPBE": 1.51, "range": "0.12 eV, 8% of their mean size (0.12 eV without RPBE)"}, "reaction_energy_eV": {"rev-vdW-DF2": 0.38, "r²SCAN+rVV10": 0.39, "optB88-vdW": 0.45, "RPBE": 0.38, "range": "0.07 eV, 18% of their mean size (0.07 eV without RPBE)", "signs": "agree"}, "rates": {"about": "By transition-state theory, at kT/h over the highest in free energy of the top and the two sides, with no tunnelling, diffusion or count of equivalent paths. Where two fragments meet, a constant is per site, and is to be multiplied by both coverages. The adsorbate's atoms vibrate harmonically on a rigid slab, with imaginary modes and those under 50 cm⁻¹ raised to that, which understates the entropy of what is loosely bound.", "°C": [200, 300, 400], "forward": {"rev-vdW-DF2_zero_point_change_to_the_top_eV": -0.16, "rev-vdW-DF2_prefactor_over_the_top_at_300_°C_per_s": "4.9e+12", "log10_rate_constant_per_s": {"rev-vdW-DF2": [-1.1, 1.4, 3.1], "r²SCAN+rVV10": [-1.7, 0.9, 2.7], "optB88-vdW": [-2.3, 0.4, 2.2], "RPBE": [-1.7, 0.8, 2.7], "range": [1.2, 1.0, 0.9], "range_without_RPBE": [1.2, 1.0, 0.9]}}, "backward": {"rev-vdW-DF2_zero_point_change_to_the_top_eV": -0.13, "rev-vdW-DF2_prefactor_over_the_top_at_300_°C_per_s": "4.3e+12", "log10_rate_constant_per_s": {"rev-vdW-DF2": [2.6, 4.4, 5.6], "r²SCAN+rVV10": [2.1, 4.0, 5.3], "optB88-vdW": [2.1, 4.0, 5.3], "RPBE": [2.0, 3.9, 5.2], "range": [0.6, 0.5, 0.4], "range_without_RPBE": [0.5, 0.4, 0.3]}}}, "in_rev-vdW-DF2": {"apart": {"CH2CHCHO*": "C to 3 Ru; C to 1 Ru; O to 1 Ru", "O*": "O to 3 Ru", "CH2CHCO*": "C to 2 Ru; H to 1 Ru; C to 1 Ru; C to 3 Ru; O to 1 Ru", "OH*": "O to 3 Ru"}, "along_the_path": {"before": {"eV_against_the_top_on_the_structures_mesh": -1.14, "parting_C6–H7_Å": 1.12, "forming_H7–O9_Å": 2.45, "bonded": "C to 2 Ru; C to 1 Ru (×2); O to 1 Ru; O to 3 Ru"}, "top": {"eV_against_the_top_on_the_structures_mesh": 0.0, "parting_C6–H7_Å": 1.56, "forming_H7–O9_Å": 1.34, "bonded": "C to 2 Ru; H to 1 Ru (×2); C to 1 Ru; C to 3 Ru; O to 1 Ru; O to 3 Ru"}, "after": {"eV_against_the_top_on_the_structures_mesh": -0.98, "parting_C6–H7_Å": 2.84, "forming_H7–O9_Å": 0.98, "bonded": "C to 3 Ru (×2); H to 1 Ru; C to 1 Ru; O to 1 Ru; O to 3 Ru"}}, "at_the_top": {"bonds_to_the_slab_Å": {"C1–Ru(s)": [2.28, 2.32], "H2–Ru(s)": [1.98], "C4–Ru(s)": [2.17], "C6–Ru(s)": [2.22, 2.36, 2.41], "H7–Ru(s)": [1.81], "O8–Ru(s)": [2.09], "O9–Ru(s)": [2.05, 2.07, 2.16]}, "own_bonds_Å": {"C1–H2": 1.15, "C1–H3": 1.1, "C1–C4": 1.45, "C4–H5": 1.09, "C4–C6": 1.44, "C6–O8": 1.31}, "bader_charge_e": -1.38, "bader_charges_e": {"C1": -0.25, "H2": 0.03, "H3": 0.05, "C4": -0.09, "H5": 0.08, "C6": 0.4, "H7": 0.31, "O8": -1.02, "O9": -0.9}, "work_function_eV": {"clean": 5.3, "with_it": 4.89}, "d_band_centre_of_the_bonded_atoms_when_clean_eV": -1.46, "largest_move_of_a_slab_atom_Å": 0.11, "wavenumbers_cm-1": "1498i 130 174 198 293 301 323 347 363 423 459 487 537 677 804 823 943 1067 1086 1117 1229 1315 1351 1491 2430 2919 3060", "structure_Å": "C1 0.00 0.00 1.82; H2 -0.05 1.14 1.96; H3 -0.89 -0.45 2.30; C4 1.26 -0.60 2.22; H5 1.29 -1.46 2.89; C6 2.51 -0.05 1.76; H7 3.01 1.43 1.81; O8 3.64 -0.64 2.06; O9 4.00 2.22 1.38; Ru(s) 1.12 -0.96 0.09; Ru(s) -0.22 1.43 0.01; Ru(s) 3.89 -0.99 0.02; Ru(s) 2.48 1.40 0.08; Ru(s) 5.31 1.37 0.06; Ru(s) 3.86 3.81 0.07"}}, "run_times": ["a search for a fragment's poses with the learned potential PET-MAD (72 atoms): 351 s on 16 vCPUs (AMD EPYC).", "a search for a step's saddles with the learned potential PET-MAD (73 atoms): 1,774 s on 16 vCPUs (Intel Xeon).", "rev-vdW-DF2 search for a saddle and its ends in our DFT code, with the learned potential PET-MAD choosing the steps, 2 runs (73 atoms): 382 to 556 s each on 16 vCPUs (AMD EPYC).", "rev-vdW-DF2 relaxation of a slab in our DFT code (64 atoms): 29 s on 16 vCPUs (AMD EPYC).", "rev-vdW-DF2 single point on a slab in our DFT code, with a search for lower electronic states, 3 runs (64 to 73 atoms): 16 to 328 s each on 16 vCPUs (AMD EPYC, Intel Xeon).", "r²SCAN+rVV10 single point on a slab in our DFT code, with a search for lower electronic states, 2 runs (64 to 73 atoms): 130 to 339 s each on 16 vCPUs (AMD EPYC, Intel Xeon).", "optB88-vdW single point on a slab in our DFT code, with a search for lower electronic states, 2 runs (64 to 73 atoms): 32 to 50 s each on 16 vCPUs (AMD EPYC).", "RPBE single point on a slab in our DFT code, with a search for lower electronic states, 2 runs (64 to 73 atoms): 24 to 61 s each on 16 vCPUs (AMD EPYC, Intel Xeon).", "searches for saddles and their ends with a learned potential, and not DFT (73 atoms): 16 s on one shared H100.", "rev-vdW-DF2 force constants of an adsorbate by finite differences in our DFT code, 2 runs (73 atoms): 443 to 1,038 s each on 16 vCPUs (AMD EPYC, Intel Xeon)."]}